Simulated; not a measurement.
{"material": "NbTe₂ on β-Ga₂O₃(001)", "family": "contacts to zinc oxide and gallium oxide", "design": {"semiconductor": "beta-Ga2O3", "face": "(001)", "contact": "NbTe2"}, "name": "NbTe₂ on β-Ga₂O₃(001)", "semiconductor": "beta-Ga2O3", "semiconductor_face": "(001)", "contact": "NbTe2", "contact_structure": "relaxed from COD 2310357", "contact_space_group": "C2/m", "spin": "none, so any magnetic order is left out", "terminating_element": null, "segregated_element": null, "method": "Periodic cells of alternating semiconductor and contact, each with two interfaces and its own orientation of the contact, which takes the strain. The learned potential PET-MAD chose each cell's endings and arrangement. The DFT code then relaxed all but the semiconductor's middle in r²SCAN (PAW, 480 eV). A barrier joins r²SCAN's Fermi level to the bulk's HSE06 band edges through the electrostatic potential in that middle. It and the interface energy are means of the cell's two interfaces. The interface energy is against the bulk semiconductor and the strained contact, whose strain energy is the learned potential's, at the chemical potentials given, which are in the middle of any range that is left free, and against the pure element for any added atoms. That with no reservoir has each cell at the potentials that favour it least, of those that the two crystals allow. A relaxation has settled once its forces are under 0.12 eV/Å and the next step promises under 0.03 eV, or once they are under 0.35 eV/Å and two steps have gained under 0.03 eV.", "check_against_measurements": {"summary": "This method failed its comparison with measurements on such contacts. Against published electron barriers of 28 contacts on ZnO and β-Ga₂O₃, it was 0.57 eV off (root mean square), and 0.28 eV too low on average. The difference between two contacts was 0.75 eV off, which is worse than the 0.25 eV of predicting none, as it makes barriers vary with the metal far more than measured ones do. Compounds and interface energies are unchecked. That comparison came before the search was made to favour stoichiometric faces, and a rerun of most of its cases was still worse than predicting none. The calculated gaps of ZnO and β-Ga₂O₃ are only 2.50 and 4.19 eV, against a measured 3.35 (as quoted in Allen's thesis, University of Canterbury, 2008) and 4.88 (as quoted by Mock et al., Physical Review B 96, 245205, 2017), so hole barriers are probably too low. So these values are this method's, and aren't known to be a real contact's.", "properties": {}}, "notes": ["every interface is clean and at 0 K; the search lets the outer 3 to 4 Å of each crystal mix, which for a reactive metal can take up most or all of the contact, as that may be only 11 Å thick", "the search is short and can miss the lowest arrangement, and the barriers have no image lowering or band bending", "the k-mesh is shifted to leave out the zone's centre, so states at a band's very edge aren't sampled; a negative barrier means that the Fermi level lies in the band, and its size is rough", "in choosing the cells, any more or less O than a stoichiometric face has was priced at whichever end of the semiconductor's range of chemical potentials favours it least"], "caution": "Some of these results are doubtful; see the notes after them.", "electron_barrier_eV": 0.47, "hole_barrier_eV": 3.72, "hse06_band_gap_eV": 4.19, "interface_energy_J_per_m2": 1.11, "interface_energy_with_no_reservoir_J_per_m2": 1.37, "values_are": "means over the cells", "cells_without_a_result": 0, "barrier_standard_error_eV": 0.14, "barrier_standard_error_is": "from the 0.27 eV by which such a contact's cells usually scatter", "chemical_potentials_against_the_elements_eV": {"Ga": -2.61, "O": -1.74, "Nb": -0.81, "Te": -0.4}, "cells": [{"contact_face": "(001)", "contact_strains_percent": [3.9, -3.6], "area_angstrom2": 55.9, "formula": "Ga48Nb16O73Te28", "electron_barrier_eV": 0.19, "hole_barrier_eV": 4.0, "interface_energy_J_per_m2": 0.84, "rough_electron_barriers_at_the_semiconductors_upper_and_lower_faces_from_the_field_in_its_middle_eV": [0.53, -0.15], "k_mesh": [4, 4, 1], "largest_force_eV_per_angstrom": 0.3, "relaxation_settled": false, "thickest_mixed_layer_angstrom": 0.0, "contact_atoms": 44, "contact_atoms_over_3.6_angstrom_from_the_semiconductors": 30, "structure_from_the_learned_potential": {"lattice_angstrom": [[4.557, 6.128, 0.0], [-4.557, 6.128, 0.0], [0.195, 0.334, 44.768]], "species": ["Nb", "Nb", "Te", "Te", "Te", "Te", "Te", "Nb", "Te", "Nb", "Nb", "O", "O", "O", "O", "Ga", "Ga", "O", "Ga", "O", "O", "Ga", "Ga", "Ga", "O", "O", "O", "O", "O", "O", "Ga", "Ga", "Ga", "O", "O", "O", "Ga", "Ga", "Ga", "O", "O", "O", "O", "O", "O", "Ga", "Ga", "Ga", "O", "O", "O", "Ga", "Ga", "Ga", "O", "O", "O", "O", "O", "O", "Ga", "Ga", "Ga", "O", "O", "O", "Ga", "Ga", "Ga", "O", "O", "O", "O", "O", "O", "Ga", "Ga", "Ga", "O", "O", "O", "Ga", "Ga", "Ga", "O", "O", "O", "O", "O", "O", "Ga", "Ga", "Ga", "O", "O", "O", "Ga", "Ga", "Ga", "O", "O", "O", "O", "O", "O", "Ga", "Ga", "Ga", "O", "O", "O", "Ga", "Ga", "Ga", "O", "O", "O", "O", "O", "O", "Ga", "Ga", "Ga", "O", "O", "O", "Ga", "Ga", "Ga", "O", "O", "O", "Nb", "Nb", "Te", "Te", "Nb", "Te", "Te", "Te", "Te", "Nb", "Nb", "Te", "Te", "Te", "Te", "Te", "Te", "Nb", "Nb", "Te", "Te", "Nb", "Nb", "Te", "Te", "Nb", "Nb", "Te", "Te", "Te", "Te", "Te", "Te"], "cartesian_positions_angstrom": [[-1.909, 3.204, -16.83], [-3.967, 6.043, -16.828], [-0.12, 9.542, -16.284], [2.46, 6.565, -15.957], [-3.71, 6.571, -13.859], [-1.806, 3.304, -13.74], [0.006, 7.171, -13.575], [-0.062, 10.148, -13.391], [1.708, 3.935, -12.956], [2.755, 6.529, -12.863], [-1.629, 5.574, -11.906], [0.212, 10.087, -11.614], [3.046, 6.416, -11.002], [-2.938, 6.24, -10.719], [-0.203, 6.092, -10.668], [1.57, 3.35, -10.377], [-1.491, 3.441, -10.316], [0.034, 2.357, -10.022], [0.055, 9.375, -9.941], [1.59, 8.401, -9.913], [-1.509, 8.441, -9.902], [1.502, 6.546, -9.557], [0.014, 0.503, -9.548], [-1.519, 6.616, -9.257], [1.576, 4.694, -9.022], [0.008, 10.868, -8.862], [-1.539, 4.674, -8.724], [3.051, 6.739, -8.215], [-3.075, 6.78, -8.111], [0.052, 6.752, -8.105], [3.049, 4.848, -7.46], [-0.032, 4.813, -7.414], [-3.028, 4.841, -7.383], [-1.497, 9.049, -7.189], [-0.007, 2.918, -7.178], [1.511, 9.051, -7.151], [3.034, 8.056, -6.838], [-3.038, 8.12, -6.781], [0.01, 8.079, -6.755], [-1.517, 5.251, -6.248], [-0.008, 11.327, -6.284], [1.521, 5.153, -6.324], [3.035, 7.603, -5.071], [0.0, 7.586, -5.027], [-3.036, 7.619, -5.045], [-1.519, 4.751, -4.484], [0.0, 10.878, -4.484], [1.519, 4.751, -4.484], [-1.519, 9.885, -4.196], [0.0, 3.757, -4.196], [1.519, 9.885, -4.196], [-1.519, 7.976, -3.866], [0.0, 1.848, -3.866], [1.519, 7.976, -3.866], [-1.519, 6.085, -3.178], [0.0, 12.213, -3.178], [1.519, 6.085, -3.178], [3.038, 8.141, -2.462], [0.0, 8.141, -2.462], [-3.038, 8.141, -2.462], [3.038, 6.251, -1.775], [0.0, 6.251, -1.775], [-3.038, 6.251, -1.775], [3.038, 4.341, -1.445], [0.0, 4.341, -1.445], [-3.038, 4.341, -1.445], [-1.519, 3.348, -1.156], [0.0, 9.476, -1.156], [1.519, 3.348, -1.156], [-1.519, 6.604, -0.616], [0.0, 0.476, -0.616], [1.519, 6.604, -0.616], [-1.519, 2.88, 0.616], [0.0, 9.008, 0.616], [1.519, 2.88, 0.616], [-1.519, 6.136, 1.156], [0.0, 0.008, 1.156], [1.519, 6.136, 1.156], [3.038, 5.143, 1.445], [0.0, 5.143, 1.445], [-3.038, 5.143, 1.445], [-1.519, 9.361, 1.775], [0.0, 3.233, 1.775], [1.519, 9.361, 1.775], [-1.519, 7.471, 2.462], [0.0, 1.343, 2.462], [1.519, 7.471, 2.462], [-1.519, 3.399, 3.178], [0.0, 9.527, 3.178], [1.519, 3.399, 3.178], [3.038, 7.636, 3.866], [0.0, 7.636, 3.866], [-3.038, 7.636, 3.866], [3.038, 5.727, 4.196], [0.0, 5.727, 4.196], [-3.038, 5.727, 4.196], [-1.519, 4.734, 4.484], [0.0, 10.861, 4.484], [1.519, 4.734, 4.484], [-1.517, 8.007, 5.023], [-0.001, 1.88, 5.029], [1.517, 8.025, 5.044], [-1.539, 4.339, 6.314], [0.01, 10.45, 6.312], [1.534, 4.229, 6.237], [-1.512, 7.495, 6.752], [-0.014, 1.365, 6.762], [1.52, 7.564, 6.804], [3.023, 6.561, 7.118], [0.011, 6.564, 7.137], [-3.041, 6.574, 7.175], [0.031, 4.659, 7.371], [3.04, 4.667, 7.432], [-3.06, 4.673, 7.525], [-0.057, 2.733, 8.059], [-1.497, 8.821, 8.084], [1.519, 8.856, 8.179], [1.529, 4.798, 8.692], [-1.562, 4.769, 8.966], [-0.003, 10.883, 8.991], [1.489, 2.758, 9.209], [-0.009, 9.006, 9.471], [-1.478, 2.873, 9.49], [-3.136, 7.12, 9.914], [3.052, 7.168, 9.932], [-0.032, 7.137, 9.961], [1.526, 6.089, 10.164], [-1.598, 6.157, 10.25], [-0.075, 12.196, 10.612], [0.212, 3.467, 10.599], [-1.621, 9.334, 10.645], [1.552, 9.19, 10.885], [1.672, 3.975, 11.769], [1.712, 9.207, 12.732], [-1.865, 5.65, 12.835], [-0.11, 2.329, 13.296], [-0.062, 11.727, 13.458], [1.736, 6.284, 13.496], [-0.89, 9.061, 13.614], [-2.153, 2.904, 15.775], [-3.877, 6.297, 16.045], [-0.28, 9.891, 16.186], [2.454, 6.208, 16.376], [-0.248, 7.015, 16.696], [1.535, 3.621, 16.502], [0.461, 9.791, 18.9], [3.051, 7.009, 18.977], [-2.424, 7.626, 19.615], [-0.43, 4.307, 19.613], [0.31, 6.903, 19.474], [2.302, 4.381, 19.037], [0.989, 7.652, 22.033], [2.847, 4.284, 21.833], [0.107, 5.02, 22.328], [-1.743, 7.542, 22.338], [-2.64, 4.986, 22.574], [0.028, 2.192, 22.641], [-1.754, 5.46, 25.24], [0.204, 2.789, 25.43], [0.994, 5.384, 24.951], [-1.52, 8.32, 24.964], [2.026, 8.907, 25.472], [-0.033, 12.156, 25.429], [-1.052, 6.2, 27.932], [1.039, 3.086, 28.044]]}, "structure_relaxed_in_r2scan": {"lattice_angstrom": [[4.557, 6.128, 0.0], [-4.557, 6.128, 0.0], [0.52, 0.637, 44.649]], "species": ["Nb", "Nb", "Te", "Te", "Te", "Te", "Te", "Nb", "Te", "Nb", "Nb", "O", "O", "O", "O", "Ga", "Ga", "O", "Ga", "O", "O", "Ga", "Ga", "Ga", "O", "O", "O", "O", "O", "O", "Ga", "Ga", "Ga", "O", "O", "O", "Ga", "Ga", "Ga", "O", "O", "O", "O", "O", "O", "Ga", "Ga", "Ga", "O", "O", "O", "Ga", "Ga", "Ga", "O", "O", "O", "O", "O", "O", "Ga", "Ga", "Ga", "O", "O", "O", "Ga", "Ga", "Ga", "O", "O", "O", "O", "O", "O", "Ga", "Ga", "Ga", "O", "O", "O", "Ga", "Ga", "Ga", "O", "O", "O", "O", "O", "O", "Ga", "Ga", "Ga", "O", "O", "O", "Ga", "Ga", "Ga", "O", "O", "O", "O", "O", "O", "Ga", "Ga", "Ga", "O", "O", "O", "Ga", "Ga", "Ga", "O", "O", "O", "O", "O", "O", "Ga", "Ga", "Ga", "O", "O", "O", "Ga", "Ga", "Ga", "O", "O", "O", "Nb", "Nb", "Te", "Te", "Nb", "Te", "Te", "Te", "Te", "Nb", "Nb", "Te", "Te", "Te", "Te", "Te", "Te", "Nb", "Nb", "Te", "Te", "Nb", "Nb", "Te", "Te", "Nb", "Nb", "Te", "Te", "Te", "Te", "Te", "Te"], "cartesian_positions_angstrom": [[-1.856, 3.102, -16.804], [-4.076, 6.165, -16.86], [-0.119, 9.539, -16.256], [2.384, 6.457, -15.922], [-3.749, 6.626, -13.805], [-1.893, 3.342, -13.73], [-0.018, 7.235, -13.503], [-0.141, 10.228, -13.451], [1.625, 3.982, -12.848], [2.688, 6.576, -12.817], [-1.605, 5.584, -11.945], [0.142, 10.118, -11.656], [3.031, 6.422, -10.931], [-2.898, 6.226, -10.677], [-0.186, 6.12, -10.574], [1.558, 3.372, -10.299], [-1.488, 3.46, -10.288], [0.035, 2.364, -9.961], [0.047, 9.409, -9.995], [1.579, 8.442, -9.867], [-1.515, 8.485, -9.824], [1.478, 6.566, -9.574], [0.009, 0.489, -9.594], [-1.514, 6.629, -9.271], [1.559, 4.719, -8.93], [0.008, 10.878, -8.847], [-1.532, 4.671, -8.682], [3.052, 6.733, -8.185], [-3.065, 6.766, -8.087], [0.037, 6.751, -8.056], [3.043, 4.861, -7.463], [-0.022, 4.829, -7.404], [-3.026, 4.85, -7.386], [-1.504, 9.072, -7.108], [-0.004, 2.931, -7.106], [1.514, 9.064, -7.083], [3.035, 8.056, -6.846], [-3.037, 8.109, -6.785], [0.007, 8.089, -6.753], [-1.517, 5.264, -6.223], [-0.007, 11.335, -6.267], [1.525, 5.179, -6.288], [3.036, 7.618, -5.05], [0.0, 7.606, -5.004], [-3.037, 7.628, -5.023], [-1.519, 4.751, -4.484], [0.0, 10.878, -4.484], [1.519, 4.751, -4.484], [-1.519, 9.885, -4.196], [0.0, 3.757, -4.196], [1.519, 9.885, -4.196], [-1.519, 7.976, -3.866], [0.0, 1.848, -3.866], [1.519, 7.976, -3.866], [-1.519, 6.085, -3.178], [0.0, 12.213, -3.178], [1.519, 6.085, -3.178], [3.038, 8.141, -2.462], [0.0, 8.141, -2.462], [-3.038, 8.141, -2.462], [3.038, 6.251, -1.775], [0.0, 6.251, -1.775], [-3.038, 6.251, -1.775], [3.038, 4.341, -1.445], [0.0, 4.341, -1.445], [-3.038, 4.341, -1.445], [-1.519, 3.348, -1.156], [0.0, 9.476, -1.156], [1.519, 3.348, -1.156], [-1.519, 6.604, -0.616], [0.0, 0.476, -0.616], [1.519, 6.604, -0.616], [-1.519, 2.88, 0.616], [0.0, 9.008, 0.616], [1.519, 2.88, 0.616], [-1.519, 6.136, 1.156], [0.0, 0.008, 1.156], [1.519, 6.136, 1.156], [3.038, 5.143, 1.445], [0.0, 5.143, 1.445], [-3.038, 5.143, 1.445], [-1.519, 9.361, 1.775], [0.0, 3.233, 1.775], [1.519, 9.361, 1.775], [-1.519, 7.471, 2.462], [0.0, 1.343, 2.462], [1.519, 7.471, 2.462], [-1.519, 3.399, 3.178], [0.0, 9.527, 3.178], [1.519, 3.399, 3.178], [3.038, 7.636, 3.866], [0.0, 7.636, 3.866], [-3.038, 7.636, 3.866], [3.038, 5.727, 4.196], [0.0, 5.727, 4.196], [-3.038, 5.727, 4.196], [-1.519, 4.734, 4.484], [0.0, 10.861, 4.484], [1.519, 4.734, 4.484], [-1.519, 7.994, 5.002], [-0.002, 1.864, 5.008], [1.516, 8.006, 5.026], [-1.541, 4.318, 6.287], [-0.0, 10.426, 6.279], [1.526, 4.224, 6.221], [-1.521, 7.499, 6.753], [-0.018, 1.361, 6.764], [1.512, 7.561, 6.812], [3.016, 6.55, 7.066], [0.002, 6.553, 7.076], [-3.045, 6.548, 7.1], [0.018, 4.649, 7.381], [3.036, 4.657, 7.439], [-3.073, 4.656, 7.514], [-0.048, 2.725, 8.038], [-1.522, 8.825, 8.059], [1.514, 8.864, 8.156], [1.51, 4.813, 8.671], [-1.557, 4.762, 8.908], [-0.023, 10.872, 8.916], [1.484, 2.738, 9.233], [-0.035, 9.026, 9.504], [-1.485, 2.873, 9.5], [-3.14, 7.073, 9.851], [3.04, 7.165, 9.911], [-0.046, 7.152, 9.913], [1.51, 6.098, 10.164], [-1.59, 6.146, 10.224], [-0.084, 12.2, 10.613], [0.183, 3.391, 10.574], [-1.684, 9.362, 10.604], [1.518, 9.232, 10.835], [1.593, 3.995, 11.783], [1.663, 9.286, 12.705], [-1.82, 5.711, 12.803], [-0.218, 2.39, 13.316], [-0.016, 11.739, 13.477], [1.803, 6.252, 13.516], [-0.935, 9.127, 13.582], [-1.834, 2.964, 15.793], [-3.69, 6.312, 15.978], [-0.054, 9.864, 16.125], [2.668, 6.245, 16.372], [-0.195, 6.888, 16.389], [1.753, 3.66, 16.533], [1.054, 10.258, 18.862], [3.415, 7.216, 18.916], [-2.038, 7.909, 19.676], [0.163, 4.856, 19.727], [0.632, 7.514, 18.816], [2.861, 4.492, 18.877], [0.788, 7.641, 21.772], [3.08, 4.59, 21.804], [0.339, 4.912, 22.629], [-1.894, 8.0, 22.63], [-2.379, 5.305, 22.478], [-0.083, 2.22, 22.496], [-1.611, 5.816, 25.271], [0.666, 2.796, 25.263], [1.201, 5.57, 25.093], [-1.072, 8.645, 25.078], [2.431, 9.191, 25.348], [0.159, 12.262, 25.321], [-0.843, 6.411, 27.951], [1.378, 3.387, 27.98]]}}, {"contact_face": "(100)", "contact_strains_percent": [4.6, -0.0], "area_angstrom2": 74.5, "formula": "Ga65Nb14O99Te27", "electron_barrier_eV": 0.65, "hole_barrier_eV": 3.54, "interface_energy_J_per_m2": 0.9, "k_mesh": [4, 4, 1], "largest_force_eV_per_angstrom": 0.223, "relaxation_settled": true, "thickest_mixed_layer_angstrom": 1.0, "contact_atoms": 41, "contact_atoms_over_3.6_angstrom_from_the_semiconductors": 25, "structure_from_the_learned_potential": {"lattice_angstrom": [[4.557, 6.128, 0.0], [-7.596, 6.128, 0.0], [-3.063, 2.613, 40.771]], "species": ["Te", "Te", "Nb", "Nb", "Te", "Te", "Te", "O", "Te", "Nb", "Nb", "Ga", "O", "O", "O", "O", "O", "O", "Ga", "Ga", "Ga", "O", "O", "Ga", "O", "O", "Ga", "Ga", "Ga", "Ga", "O", "O", "O", "O", "O", "O", "O", "O", "Ga", "Ga", "Ga", "Ga", "O", "O", "O", "O", "Ga", "Ga", "Ga", "Ga", "O", "O", "O", "O", "O", "O", "O", "O", "Ga", "Ga", "Ga", "Ga", "O", "O", "O", "O", "Ga", "Ga", "Ga", "Ga", "O", "O", "O", "O", "O", "O", "O", "O", "Ga", "Ga", "Ga", "Ga", "O", "O", "O", "O", "Ga", "Ga", "Ga", "Ga", "O", "O", "O", "O", "O", "O", "O", "O", "Ga", "Ga", "Ga", "Ga", "O", "O", "O", "O", "Ga", "Ga", "Ga", "Ga", "O", "O", "O", "O", "O", "O", "O", "O", "Ga", "Ga", "Ga", "Ga", "O", "O", "O", "O", "Ga", "Ga", "Ga", "Ga", "O", "O", "O", "O", "O", "O", "O", "O", "Ga", "Ga", "Ga", "Ga", "O", "O", "O", "O", "Ga", "Ga", "Ga", "Ga", "O", "O", "O", "O", "O", "O", "O", "O", "Ga", "Ga", "Ga", "Ga", "O", "O", "O", "O", "Ga", "Ga", "Ga", "Ga", "O", "O", "O", "Te", "Te", "Nb", "O", "Te", "Nb", "Te", "Te", "Te", "Te", "Nb", "Nb", "Te", "Te", "Te", "Te", "Nb", "Nb", "Te", "Te", "Nb", "Nb", "Te", "Te", "Te", "Te", "Te", "Te", "Te", "Te", "Nb", "Nb"], "cartesian_positions_angstrom": [[-0.75, 0.76, -15.378], [1.382, 3.887, -15.214], [-4.048, 8.29, -15.185], [-6.018, 5.459, -15.087], [-3.87, 3.456, -14.72], [-1.725, 6.545, -14.258], [-5.248, 6.955, -13.045], [1.584, 6.593, -13.013], [-3.052, 10.098, -12.966], [0.167, 7.591, -12.562], [-3.084, 4.899, -12.298], [2.346, 5.131, -12.006], [-1.584, 4.004, -11.792], [0.231, 9.553, -11.734], [-0.176, 6.663, -10.954], [-3.105, 6.072, -10.783], [2.986, 6.291, -10.662], [-6.053, 5.993, -10.611], [1.54, 3.451, -10.384], [-3.059, 9.537, -10.254], [-1.432, 3.27, -10.068], [-4.561, 8.481, -10.046], [0.103, 2.325, -10.017], [-0.013, 9.377, -9.861], [-1.609, 8.488, -9.882], [1.583, 8.455, -9.763], [0.056, 0.388, -9.643], [-4.662, 6.593, -9.534], [-1.57, 6.587, -9.512], [1.621, 6.59, -9.359], [-1.47, 4.717, -8.898], [1.463, 4.7, -8.866], [-3.097, 10.777, -8.854], [-4.516, 4.668, -8.741], [-0.009, 6.79, -8.187], [-3.056, 6.749, -8.182], [-6.078, 6.734, -8.091], [3.08, 6.737, -8.073], [0.013, 4.832, -7.444], [3.044, 4.823, -7.43], [-1.527, 10.997, -7.394], [-3.048, 4.864, -7.379], [-0.017, 2.931, -7.159], [-4.568, 9.046, -7.166], [-1.508, 9.061, -7.147], [-3.033, 2.938, -7.095], [-3.042, 8.082, -6.826], [-6.09, 8.078, -6.806], [-1.513, 1.939, -6.771], [0.001, 8.071, -6.78], [-3.043, 11.312, -6.271], [-4.557, 5.237, -6.248], [1.515, 5.202, -6.283], [-1.509, 5.222, -6.289], [0.0, 7.59, -5.033], [-1.52, 1.47, -5.021], [-3.035, 7.616, -5.057], [-6.083, 7.621, -5.04], [-3.038, 10.878, -4.484], [-4.557, 4.751, -4.484], [1.519, 4.751, -4.484], [-1.519, 4.751, -4.484], [0.0, 3.757, -4.196], [-4.557, 9.885, -4.196], [-3.038, 3.757, -4.196], [-1.519, 9.885, -4.196], [0.0, 1.848, -3.866], [-4.557, 7.976, -3.866], [1.519, 7.976, -3.866], [-1.519, 7.976, -3.866], [-3.038, 12.213, -3.178], [-4.557, 6.085, -3.178], [1.519, 6.085, -3.178], [-1.519, 6.085, -3.178], [0.0, 8.141, -2.462], [-1.519, 2.013, -2.462], [-3.038, 8.141, -2.462], [-6.076, 8.141, -2.462], [0.0, 6.251, -1.775], [3.038, 6.251, -1.775], [-3.038, 6.251, -1.775], [-6.076, 6.251, -1.775], [0.0, 4.341, -1.445], [3.038, 4.341, -1.445], [-3.038, 4.341, -1.445], [-1.519, 10.469, -1.445], [0.0, 9.476, -1.156], [-1.519, 3.348, -1.156], [-3.038, 9.476, -1.156], [1.519, 3.348, -1.156], [0.0, 0.476, -0.616], [-4.557, 6.604, -0.616], [1.519, 6.604, -0.616], [-1.519, 6.604, -0.616], [0.0, 9.008, 0.616], [-1.519, 2.88, 0.616], [-3.038, 9.008, 0.616], [1.519, 2.88, 0.616], [0.0, 0.008, 1.156], [-4.557, 6.136, 1.156], [1.519, 6.136, 1.156], [-1.519, 6.136, 1.156], [0.0, 5.143, 1.445], [3.038, 5.143, 1.445], [-3.038, 5.143, 1.445], [-6.076, 5.143, 1.445], [0.0, 3.233, 1.775], [-4.557, 9.361, 1.775], [-3.038, 3.233, 1.775], [-1.519, 9.361, 1.775], [0.0, 1.343, 2.462], [-4.557, 7.471, 2.462], [1.519, 7.471, 2.462], [-1.519, 7.471, 2.462], [0.0, 9.527, 3.178], [-1.519, 3.399, 3.178], [-3.038, 9.527, 3.178], [1.519, 3.399, 3.178], [0.0, 7.636, 3.866], [-1.519, 1.509, 3.866], [-3.038, 7.636, 3.866], [-6.076, 7.636, 3.866], [0.0, 5.727, 4.196], [3.038, 5.727, 4.196], [-3.038, 5.727, 4.196], [-6.076, 5.727, 4.196], [-4.557, 4.734, 4.484], [-1.519, 4.734, 4.484], [-3.038, 10.861, 4.484], [1.519, 4.734, 4.484], [0.001, 1.897, 5.042], [-4.552, 8.014, 5.039], [1.519, 8.019, 5.047], [-1.525, 8.013, 5.046], [-4.548, 4.273, 6.287], [-1.53, 4.295, 6.308], [-3.03, 10.402, 6.276], [1.511, 4.253, 6.262], [-4.542, 7.522, 6.776], [0.008, 1.402, 6.781], [1.513, 7.542, 6.798], [-1.529, 7.549, 6.798], [-6.067, 6.558, 7.122], [3.042, 6.572, 7.123], [-0.012, 6.584, 7.138], [-3.035, 6.562, 7.188], [3.035, 4.668, 7.376], [-1.509, 10.764, 7.416], [-0.008, 4.694, 7.409], [-3.048, 4.654, 7.457], [-4.513, 8.872, 8.116], [-3.047, 2.715, 8.182], [-0.025, 2.73, 8.167], [-1.506, 8.837, 8.174], [1.456, 4.828, 8.725], [-3.019, 10.921, 8.812], [-4.546, 4.784, 8.847], [-1.534, 4.776, 8.944], [1.552, 2.89, 9.308], [-1.543, 2.846, 9.423], [-3.006, 9.048, 9.506], [-0.008, 8.981, 9.556], [-6.1, 7.199, 9.782], [3.041, 7.05, 9.874], [0.063, 7.069, 9.98], [-3.09, 7.163, 10.008], [-4.61, 6.14, 10.137], [-3.006, 12.233, 10.159], [-1.519, 6.117, 10.3], [1.573, 5.995, 10.26], [-1.516, 9.368, 10.749], [-3.176, 3.306, 10.861], [-0.606, 2.937, 11.142], [2.585, 3.803, 11.487], [-1.474, 11.001, 11.999], [-2.043, 2.79, 12.297], [1.721, 7.175, 12.401], [-1.6, 5.687, 12.831], [0.944, 6.475, 14.159], [0.468, 2.237, 14.257], [3.101, 5.078, 14.684], [-3.002, 2.733, 15.177], [-0.764, 5.714, 16.075], [1.309, 3.771, 16.517], [-0.694, 1.086, 16.502], [-6.322, 5.425, 16.791], [-3.994, 8.369, 16.597], [1.951, 5.986, 18.236], [-0.497, 2.975, 18.467], [-5.736, 7.552, 18.596], [-3.614, 10.219, 18.672], [-3.575, 5.643, 18.973], [-1.209, 8.63, 18.84], [-3.038, 7.746, 20.696], [-5.453, 4.495, 20.704], [-5.241, 9.312, 20.736], [-7.491, 6.195, 20.576], [-0.808, 5.918, 21.493], [-3.15, 2.859, 21.636], [-4.222, 6.094, 22.749], [-1.992, 9.198, 22.871], [0.225, 2.763, 23.691], [2.421, 5.848, 23.875], [-1.918, 4.497, 23.665], [0.171, 7.332, 23.675]]}, "structure_relaxed_in_r2scan": {"lattice_angstrom": [[4.557, 6.128, 0.0], [-7.596, 6.128, 0.0], [-3.299, 2.819, 40.875]], "species": ["Te", "Te", "Nb", "Nb", "Te", "Te", "Te", "O", "Te", "Nb", "Nb", "Ga", "O", "O", "O", "O", "O", "O", "Ga", "Ga", "Ga", "O", "O", "Ga", "O", "O", "Ga", "Ga", "Ga", "Ga", "O", "O", "O", "O", "O", "O", "O", "O", "Ga", "Ga", "Ga", "Ga", "O", "O", "O", "O", "Ga", "Ga", "Ga", "Ga", "O", "O", "O", "O", "O", "O", "O", "O", "Ga", "Ga", "Ga", "Ga", "O", "O", "O", "O", "Ga", "Ga", "Ga", "Ga", "O", "O", "O", "O", "O", "O", "O", "O", "Ga", "Ga", "Ga", "Ga", "O", "O", "O", "O", "Ga", "Ga", "Ga", "Ga", "O", "O", "O", "O", "O", "O", "O", "O", "Ga", "Ga", "Ga", "Ga", "O", "O", "O", "O", "Ga", "Ga", "Ga", "Ga", "O", "O", "O", "O", "O", "O", "O", "O", "Ga", "Ga", "Ga", "Ga", "O", "O", "O", "O", "Ga", "Ga", "Ga", "Ga", "O", "O", "O", "O", "O", "O", "O", "O", "Ga", "Ga", "Ga", "Ga", "O", "O", "O", "O", "Ga", "Ga", "Ga", "Ga", "O", "O", "O", "O", "O", "O", "O", "O", "Ga", "Ga", "Ga", "Ga", "O", "O", "O", "O", "Ga", "Ga", "Ga", "Ga", "O", "O", "O", "Te", "Te", "Nb", "O", "Te", "Nb", "Te", "Te", "Te", "Te", "Nb", "Nb", "Te", "Te", "Te", "Te", "Nb", "Nb", "Te", "Te", "Nb", "Nb", "Te", "Te", "Te", "Te", "Te", "Te", "Te", "Te", "Nb", "Nb"], "cartesian_positions_angstrom": [[-0.712, 0.75, -15.354], [1.54, 3.895, -15.323], [-3.978, 8.25, -15.195], [-5.98, 5.422, -15.164], [-3.776, 3.359, -14.683], [-1.652, 6.502, -14.246], [-5.186, 6.89, -13.065], [1.602, 6.511, -13.015], [-3.037, 10.104, -12.975], [0.238, 7.575, -12.576], [-3.091, 4.885, -12.303], [2.407, 5.108, -11.997], [-1.577, 4.059, -11.726], [0.223, 9.569, -11.707], [-0.051, 6.676, -10.854], [-3.07, 6.06, -10.726], [3.003, 6.286, -10.65], [-6.048, 6.015, -10.599], [1.55, 3.46, -10.378], [-3.044, 9.528, -10.256], [-1.419, 3.293, -10.033], [-4.553, 8.486, -10.011], [0.111, 2.34, -10.002], [0.0, 9.378, -9.86], [-1.593, 8.486, -9.861], [1.606, 8.484, -9.714], [0.059, 0.402, -9.641], [-4.631, 6.593, -9.557], [-1.552, 6.584, -9.53], [1.582, 6.595, -9.409], [-1.46, 4.726, -8.844], [1.471, 4.704, -8.837], [-3.078, 10.776, -8.843], [-4.518, 4.668, -8.725], [-0.003, 6.791, -8.14], [-3.044, 6.751, -8.156], [-6.075, 6.741, -8.084], [3.061, 6.744, -8.073], [0.018, 4.856, -7.431], [3.042, 4.842, -7.452], [-1.527, 11.011, -7.405], [-3.042, 4.884, -7.378], [-0.015, 2.945, -7.125], [-4.567, 9.064, -7.128], [-1.509, 9.079, -7.105], [-3.03, 2.961, -7.047], [-3.041, 8.092, -6.829], [-6.088, 8.086, -6.812], [-1.516, 1.944, -6.781], [0.004, 8.09, -6.778], [-3.046, 11.32, -6.262], [-4.558, 5.246, -6.235], [1.522, 5.207, -6.264], [-1.507, 5.231, -6.264], [0.001, 7.61, -5.018], [-1.518, 1.485, -5.012], [-3.036, 7.635, -5.043], [-6.082, 7.637, -5.028], [-3.038, 10.878, -4.484], [-4.557, 4.751, -4.484], [1.519, 4.751, -4.484], [-1.519, 4.751, -4.484], [0.0, 3.757, -4.196], [-4.557, 9.885, -4.196], [-3.038, 3.757, -4.196], [-1.519, 9.885, -4.196], [0.0, 1.848, -3.866], [-4.557, 7.976, -3.866], [1.519, 7.976, -3.866], [-1.519, 7.976, -3.866], [-3.038, 12.213, -3.178], [-4.557, 6.085, -3.178], [1.519, 6.085, -3.178], [-1.519, 6.085, -3.178], [0.0, 8.141, -2.462], [-1.519, 2.013, -2.462], [-3.038, 8.141, -2.462], [-6.076, 8.141, -2.462], [0.0, 6.251, -1.775], [3.038, 6.251, -1.775], [-3.038, 6.251, -1.775], [-6.076, 6.251, -1.775], [0.0, 4.341, -1.445], [3.038, 4.341, -1.445], [-3.038, 4.341, -1.445], [-1.519, 10.469, -1.445], [0.0, 9.476, -1.156], [-1.519, 3.348, -1.156], [-3.038, 9.476, -1.156], [1.519, 3.348, -1.156], [0.0, 0.476, -0.616], [-4.557, 6.604, -0.616], [1.519, 6.604, -0.616], [-1.519, 6.604, -0.616], [0.0, 9.008, 0.616], [-1.519, 2.88, 0.616], [-3.038, 9.008, 0.616], [1.519, 2.88, 0.616], [0.0, 0.008, 1.156], [-4.557, 6.136, 1.156], [1.519, 6.136, 1.156], [-1.519, 6.136, 1.156], [0.0, 5.143, 1.445], [3.038, 5.143, 1.445], [-3.038, 5.143, 1.445], [-6.076, 5.143, 1.445], [0.0, 3.233, 1.775], [-4.557, 9.361, 1.775], [-3.038, 3.233, 1.775], [-1.519, 9.361, 1.775], [0.0, 1.343, 2.462], [-4.557, 7.471, 2.462], [1.519, 7.471, 2.462], [-1.519, 7.471, 2.462], [0.0, 9.527, 3.178], [-1.519, 3.399, 3.178], [-3.038, 9.527, 3.178], [1.519, 3.399, 3.178], [0.0, 7.636, 3.866], [-1.519, 1.509, 3.866], [-3.038, 7.636, 3.866], [-6.076, 7.636, 3.866], [0.0, 5.727, 4.196], [3.038, 5.727, 4.196], [-3.038, 5.727, 4.196], [-6.076, 5.727, 4.196], [-4.557, 4.734, 4.484], [-1.519, 4.734, 4.484], [-3.038, 10.861, 4.484], [1.519, 4.734, 4.484], [-0.003, 1.875, 5.025], [-4.548, 7.992, 5.021], [1.517, 7.998, 5.031], [-1.522, 7.995, 5.001], [-4.538, 4.269, 6.266], [-1.536, 4.284, 6.29], [-3.038, 10.41, 6.256], [1.52, 4.23, 6.234], [-4.542, 7.504, 6.786], [0.008, 1.382, 6.791], [1.506, 7.544, 6.81], [-1.526, 7.515, 6.76], [-6.068, 6.524, 7.015], [3.032, 6.56, 7.081], [-0.007, 6.547, 7.07], [-3.03, 6.526, 7.105], [3.05, 4.652, 7.4], [-1.508, 10.746, 7.434], [-0.007, 4.661, 7.402], [-3.061, 4.64, 7.494], [-4.496, 8.852, 8.105], [-3.059, 2.71, 8.182], [-0.03, 2.731, 8.139], [-1.512, 8.837, 8.031], [1.481, 4.795, 8.673], [-3.041, 10.914, 8.822], [-4.575, 4.779, 8.843], [-1.523, 4.766, 8.939], [1.574, 2.852, 9.314], [-1.544, 2.818, 9.411], [-2.919, 8.988, 9.464], [-0.082, 8.984, 9.615], [-6.144, 7.153, 9.604], [3.046, 7.048, 9.862], [0.091, 7.026, 9.932], [-3.148, 7.084, 9.896], [-4.686, 6.116, 10.203], [-2.995, 12.195, 10.261], [-1.54, 6.187, 10.288], [1.58, 5.968, 10.187], [-1.56, 9.152, 10.659], [-3.198, 3.363, 10.84], [-0.669, 2.934, 11.181], [2.464, 3.89, 11.514], [-1.458, 11.811, 12.387], [-2.114, 2.966, 12.29], [1.671, 7.363, 12.544], [-1.616, 5.796, 12.857], [0.97, 6.582, 14.228], [0.352, 2.368, 14.403], [3.103, 5.138, 14.684], [-2.958, 2.777, 15.405], [-0.719, 5.826, 16.183], [1.341, 3.836, 16.562], [-0.718, 1.079, 16.597], [-6.324, 5.46, 16.863], [-3.974, 8.374, 16.548], [1.939, 6.024, 18.373], [-0.451, 3.018, 18.526], [-5.625, 7.67, 18.659], [-3.733, 10.146, 18.653], [-3.591, 5.666, 19.011], [-1.275, 8.719, 19.02], [-3.117, 7.692, 20.82], [-5.418, 4.62, 20.903], [-5.254, 9.385, 20.851], [-7.477, 6.239, 20.594], [-0.862, 5.932, 21.59], [-3.047, 2.944, 21.649], [-4.351, 6.231, 22.95], [-2.229, 9.379, 22.985], [0.148, 2.89, 23.838], [2.234, 6.032, 24.006], [-2.069, 4.555, 23.849], [0.038, 7.679, 23.506]]}}, {"contact_face": "(001)", "contact_strains_percent": [3.9, -3.6], "area_angstrom2": 55.9, "formula": "Ga48Nb16O72Te28", "electron_barrier_eV": 0.43, "hole_barrier_eV": 3.76, "interface_energy_J_per_m2": 1.36, "rough_electron_barriers_at_the_semiconductors_upper_and_lower_faces_from_the_field_in_its_middle_eV": [0.34, 0.52], "k_mesh": [4, 4, 1], "largest_force_eV_per_angstrom": 0.142, "relaxation_settled": true, "thickest_mixed_layer_angstrom": 0.0, "contact_atoms": 44, "contact_atoms_over_3.6_angstrom_from_the_semiconductors": 30, "structure_from_the_learned_potential": {"lattice_angstrom": [[4.557, 6.128, 0.0], [-4.557, 6.128, 0.0], [-1.87, 0.885, 44.196]], "species": ["Te", "Nb", "Nb", "Te", "Te", "Nb", "Te", "Te", "Te", "Nb", "Nb", "O", "O", "O", "Ga", "Ga", "Ga", "O", "O", "O", "Ga", "Ga", "Ga", "O", "O", "O", "O", "O", "O", "Ga", "Ga", "Ga", "O", "O", "O", "Ga", "Ga", "Ga", "O", "O", "O", "O", "O", "O", "Ga", "Ga", "Ga", "O", "O", "O", "Ga", "Ga", "Ga", "O", "O", "O", "O", "O", "O", "Ga", "Ga", "Ga", "O", "O", "O", "Ga", "Ga", "Ga", "O", "O", "O", "O", "O", "O", "Ga", "Ga", "Ga", "O", "O", "O", "Ga", "Ga", "Ga", "O", "O", "O", "O", "O", "O", "Ga", "Ga", "Ga", "O", "O", "O", "Ga", "Ga", "Ga", "O", "O", "O", "O", "O", "O", "Ga", "Ga", "Ga", "O", "O", "O", "Ga", "Ga", "Ga", "O", "O", "O", "O", "O", "O", "Ga", "Ga", "Ga", "O", "O", "O", "Ga", "Ga", "Ga", "O", "O", "O", "Nb", "Nb", "Te", "Te", "Nb", "Te", "Te", "Te", "Te", "Nb", "Nb", "Te", "Te", "Te", "Te", "Te", "Te", "Nb", "Nb", "Te", "Te", "Nb", "Nb", "Te", "Te", "Nb", "Nb", "Te", "Te", "Te", "Te", "Te", "Te"], "cartesian_positions_angstrom": [[0.846, 10.258, -16.12], [-0.05, 7.693, -16.183], [2.674, 4.127, -15.735], [2.735, 6.913, -15.746], [-3.598, 6.477, -13.557], [0.126, 9.981, -13.419], [-1.617, 3.208, -13.202], [0.168, 7.098, -13.44], [1.97, 3.756, -12.934], [2.932, 6.336, -12.79], [-1.63, 5.554, -11.732], [2.989, 6.382, -10.886], [-2.915, 6.268, -10.569], [-0.153, 6.104, -10.648], [0.066, 9.57, -10.6], [-1.544, 3.38, -10.176], [1.575, 3.292, -10.192], [0.015, 2.336, -9.971], [-1.435, 8.494, -9.932], [1.496, 8.465, -9.903], [1.492, 6.614, -9.525], [-0.013, 0.45, -9.499], [-1.5, 6.733, -9.185], [-0.002, 10.845, -8.969], [1.543, 4.711, -8.978], [-1.515, 4.691, -8.715], [3.033, 6.749, -8.185], [-3.072, 6.791, -8.065], [0.058, 6.753, -8.07], [3.062, 4.817, -7.514], [-3.044, 4.823, -7.434], [-0.031, 4.827, -7.374], [-1.518, 9.036, -7.189], [-0.01, 2.921, -7.151], [1.539, 9.058, -7.12], [3.039, 8.047, -6.812], [0.019, 8.124, -6.769], [1.51, 1.991, -6.744], [-1.535, 5.249, -6.245], [-0.012, 11.291, -6.306], [1.539, 5.142, -6.317], [3.041, 7.591, -5.048], [0.0, 7.609, -5.033], [-3.04, 7.607, -5.019], [-1.519, 4.751, -4.484], [0.0, 10.878, -4.484], [1.519, 4.751, -4.484], [-1.519, 9.885, -4.196], [0.0, 3.757, -4.196], [1.519, 9.885, -4.196], [-1.519, 7.976, -3.866], [0.0, 1.848, -3.866], [1.519, 7.976, -3.866], [-1.519, 6.085, -3.178], [0.0, 12.213, -3.178], [1.519, 6.085, -3.178], [3.038, 8.141, -2.462], [0.0, 8.141, -2.462], [-3.038, 8.141, -2.462], [3.038, 6.251, -1.775], [0.0, 6.251, -1.775], [-3.038, 6.251, -1.775], [3.038, 4.341, -1.445], [0.0, 4.341, -1.445], [-3.038, 4.341, -1.445], [-1.519, 3.348, -1.156], [0.0, 9.476, -1.156], [1.519, 3.348, -1.156], [-1.519, 6.604, -0.616], [0.0, 0.476, -0.616], [1.519, 6.604, -0.616], [-1.519, 2.88, 0.616], [0.0, 9.008, 0.616], [1.519, 2.88, 0.616], [-1.519, 6.136, 1.156], [0.0, 0.008, 1.156], [1.519, 6.136, 1.156], [3.038, 5.143, 1.445], [0.0, 5.143, 1.445], [-3.038, 5.143, 1.445], [-1.519, 9.361, 1.775], [0.0, 3.233, 1.775], [1.519, 9.361, 1.775], [-1.519, 7.471, 2.462], [0.0, 1.343, 2.462], [1.519, 7.471, 2.462], [-1.519, 3.399, 3.178], [0.0, 9.527, 3.178], [1.519, 3.399, 3.178], [3.038, 7.636, 3.866], [0.0, 7.636, 3.866], [-3.038, 7.636, 3.866], [3.038, 5.727, 4.196], [0.0, 5.727, 4.196], [-3.038, 5.727, 4.196], [-1.519, 4.734, 4.484], [0.0, 10.861, 4.484], [1.519, 4.734, 4.484], [-1.523, 8.019, 5.051], [-0.004, 1.877, 5.026], [1.528, 7.998, 5.042], [-1.51, 4.285, 6.276], [-0.029, 10.447, 6.304], [1.538, 4.329, 6.304], [0.0, 1.365, 6.752], [1.526, 7.477, 6.777], [-1.523, 7.554, 6.811], [-0.01, 6.552, 7.101], [-3.037, 6.552, 7.134], [3.05, 6.549, 7.24], [-3.039, 4.658, 7.371], [0.019, 4.68, 7.422], [3.019, 4.62, 7.499], [0.028, 2.743, 8.016], [1.497, 8.867, 8.046], [-1.523, 8.849, 8.18], [-1.537, 4.838, 8.826], [0.019, 10.828, 8.949], [1.515, 4.746, 8.988], [-1.511, 2.922, 9.159], [0.036, 8.926, 9.535], [1.486, 2.884, 9.545], [0.047, 7.066, 9.79], [-3.066, 7.106, 9.861], [3.023, 7.066, 9.971], [-1.498, 6.145, 10.219], [0.017, 12.195, 10.168], [1.402, 5.946, 10.565], [-0.186, 3.056, 10.581], [1.701, 9.194, 10.669], [-1.483, 9.235, 10.854], [-1.535, 2.122, 11.754], [-1.57, 9.344, 12.784], [-1.502, 6.3, 12.814], [4.092, 5.804, 12.975], [1.317, 5.81, 13.342], [1.113, 8.677, 13.61], [0.39, 3.177, 13.492], [-1.484, 8.693, 15.708], [0.436, 5.396, 16.029], [3.173, 5.376, 15.754], [1.338, 7.941, 16.266], [-0.546, 1.817, 16.472], [-3.234, 4.686, 16.542], [3.089, 4.947, 18.607], [0.555, 7.865, 18.902], [-3.037, 7.234, 19.398], [-0.581, 4.255, 19.415], [-1.239, 1.592, 19.394], [-3.304, 4.434, 19.44], [2.515, 6.928, 21.862], [0.376, 10.109, 21.915], [-1.344, 3.495, 22.095], [-3.846, 6.868, 22.072], [1.417, 3.438, 22.305], [-1.007, 6.382, 22.281], [0.614, 2.653, 24.765], [-1.87, 5.926, 24.758], [-2.145, 3.131, 24.785], [-4.593, 6.119, 24.76], [0.841, 5.414, 25.584], [-1.196, 8.62, 25.325], [-0.028, 2.462, 27.698], [-1.914, 5.723, 27.689]]}, "structure_relaxed_in_r2scan": {"lattice_angstrom": [[4.557, 6.128, 0.0], [-4.557, 6.128, 0.0], [-1.992, 1.003, 44.148]], "species": ["Te", "Nb", "Nb", "Te", "Te", "Nb", "Te", "Te", "Te", "Nb", "Nb", "O", "O", "O", "Ga", "Ga", "Ga", "O", "O", "O", "Ga", "Ga", "Ga", "O", "O", "O", "O", "O", "O", "Ga", "Ga", "Ga", "O", "O", "O", "Ga", "Ga", "Ga", "O", "O", "O", "O", "O", "O", "Ga", "Ga", "Ga", "O", "O", "O", "Ga", "Ga", "Ga", "O", "O", "O", "O", "O", "O", "Ga", "Ga", "Ga", "O", "O", "O", "Ga", "Ga", "Ga", "O", "O", "O", "O", "O", "O", "Ga", "Ga", "Ga", "O", "O", "O", "Ga", "Ga", "Ga", "O", "O", "O", "O", "O", "O", "Ga", "Ga", "Ga", "O", "O", "O", "Ga", "Ga", "Ga", "O", "O", "O", "O", "O", "O", "Ga", "Ga", "Ga", "O", "O", "O", "Ga", "Ga", "Ga", "O", "O", "O", "O", "O", "O", "Ga", "Ga", "Ga", "O", "O", "O", "Ga", "Ga", "Ga", "O", "O", "O", "Nb", "Nb", "Te", "Te", "Nb", "Te", "Te", "Te", "Te", "Nb", "Nb", "Te", "Te", "Te", "Te", "Te", "Te", "Nb", "Nb", "Te", "Te", "Nb", "Nb", "Te", "Te", "Nb", "Nb", "Te", "Te", "Te", "Te", "Te", "Te"], "cartesian_positions_angstrom": [[0.875, 10.181, -16.125], [-0.07, 7.641, -16.278], [2.702, 4.105, -15.781], [2.708, 6.881, -15.72], [-3.573, 6.44, -13.552], [0.063, 9.98, -13.426], [-1.693, 3.19, -13.221], [0.147, 7.113, -13.438], [1.906, 3.729, -12.918], [2.947, 6.284, -12.776], [-1.618, 5.544, -11.761], [2.993, 6.349, -10.849], [-2.903, 6.243, -10.548], [-0.161, 6.156, -10.603], [0.048, 9.55, -10.59], [-1.537, 3.397, -10.164], [1.543, 3.325, -10.211], [0.008, 2.329, -9.934], [-1.46, 8.542, -9.879], [1.494, 8.477, -9.894], [1.481, 6.617, -9.544], [-0.014, 0.441, -9.525], [-1.497, 6.751, -9.216], [-0.001, 10.853, -8.915], [1.522, 4.716, -8.929], [-1.512, 4.684, -8.679], [3.025, 6.76, -8.166], [-3.053, 6.79, -8.05], [0.04, 6.769, -8.05], [3.06, 4.837, -7.519], [-3.044, 4.84, -7.436], [-0.024, 4.843, -7.385], [-1.521, 9.071, -7.115], [-0.007, 2.937, -7.091], [1.533, 9.075, -7.07], [3.037, 8.059, -6.817], [0.012, 8.13, -6.768], [1.513, 1.99, -6.75], [-1.529, 5.255, -6.226], [-0.012, 11.304, -6.283], [1.538, 5.155, -6.294], [3.039, 7.613, -5.032], [0.001, 7.627, -5.014], [-3.04, 7.624, -5.002], [-1.519, 4.751, -4.484], [0.0, 10.878, -4.484], [1.519, 4.751, -4.484], [-1.519, 9.885, -4.196], [0.0, 3.757, -4.196], [1.519, 9.885, -4.196], [-1.519, 7.976, -3.866], [0.0, 1.848, -3.866], [1.519, 7.976, -3.866], [-1.519, 6.085, -3.178], [0.0, 12.213, -3.178], [1.519, 6.085, -3.178], [3.038, 8.141, -2.462], [0.0, 8.141, -2.462], [-3.038, 8.141, -2.462], [3.038, 6.251, -1.775], [0.0, 6.251, -1.775], [-3.038, 6.251, -1.775], [3.038, 4.341, -1.445], [0.0, 4.341, -1.445], [-3.038, 4.341, -1.445], [-1.519, 3.348, -1.156], [0.0, 9.476, -1.156], [1.519, 3.348, -1.156], [-1.519, 6.604, -0.616], [0.0, 0.476, -0.616], [1.519, 6.604, -0.616], [-1.519, 2.88, 0.616], [0.0, 9.008, 0.616], [1.519, 2.88, 0.616], [-1.519, 6.136, 1.156], [0.0, 0.008, 1.156], [1.519, 6.136, 1.156], [3.038, 5.143, 1.445], [0.0, 5.143, 1.445], [-3.038, 5.143, 1.445], [-1.519, 9.361, 1.775], [0.0, 3.233, 1.775], [1.519, 9.361, 1.775], [-1.519, 7.471, 2.462], [0.0, 1.343, 2.462], [1.519, 7.471, 2.462], [-1.519, 3.399, 3.178], [0.0, 9.527, 3.178], [1.519, 3.399, 3.178], [3.038, 7.636, 3.866], [0.0, 7.636, 3.866], [-3.038, 7.636, 3.866], [3.038, 5.727, 4.196], [0.0, 5.727, 4.196], [-3.038, 5.727, 4.196], [-1.519, 4.734, 4.484], [0.0, 10.861, 4.484], [1.519, 4.734, 4.484], [-1.522, 7.998, 5.03], [-0.004, 1.856, 5.004], [1.527, 7.978, 5.024], [-1.513, 4.279, 6.252], [-0.022, 10.438, 6.286], [1.537, 4.305, 6.275], [-0.0, 1.354, 6.751], [1.524, 7.468, 6.781], [-1.521, 7.536, 6.811], [-0.009, 6.522, 7.038], [-3.036, 6.526, 7.069], [3.049, 6.513, 7.172], [-3.036, 4.636, 7.387], [0.023, 4.651, 7.427], [3.017, 4.59, 7.5], [0.006, 2.728, 7.987], [1.511, 8.851, 8.031], [-1.513, 8.835, 8.147], [-1.531, 4.826, 8.794], [0.025, 10.837, 8.926], [1.512, 4.732, 8.93], [-1.506, 2.897, 9.18], [0.034, 8.93, 9.566], [1.505, 2.883, 9.582], [0.053, 7.061, 9.734], [-3.057, 7.097, 9.797], [3.007, 7.064, 9.94], [-1.491, 6.144, 10.198], [0.012, 12.224, 10.154], [1.433, 5.973, 10.531], [-0.174, 3.022, 10.554], [1.697, 9.182, 10.662], [-1.477, 9.214, 10.81], [-1.551, 2.138, 11.801], [-1.574, 9.374, 12.798], [-1.471, 6.305, 12.777], [4.162, 5.772, 12.876], [1.4, 5.774, 13.288], [1.135, 8.629, 13.696], [0.358, 3.202, 13.506], [-1.58, 8.776, 15.752], [0.546, 5.789, 15.971], [3.223, 5.382, 15.68], [1.226, 8.551, 16.59], [-0.688, 1.945, 16.53], [-3.089, 5.117, 16.479], [2.935, 5.073, 18.605], [0.436, 8.034, 19.089], [-3.095, 7.478, 19.415], [-0.746, 4.379, 19.434], [-1.3, 1.67, 19.425], [-3.5, 4.702, 19.423], [2.358, 7.073, 21.905], [0.326, 10.339, 21.925], [-1.37, 3.584, 22.103], [-4.015, 7.112, 22.045], [1.37, 3.636, 22.307], [-1.161, 6.522, 22.302], [0.494, 2.951, 24.795], [-1.889, 6.082, 24.827], [-2.272, 3.285, 24.759], [-4.628, 6.369, 24.747], [0.846, 5.699, 25.526], [-1.286, 8.84, 25.233], [-0.196, 2.597, 27.654], [-2.085, 5.791, 27.71]]}}, {"contact_face": "(100)", "contact_strains_percent": [4.6, -0.0], "area_angstrom2": 74.5, "formula": "Ga64Nb15O96Te30", "electron_barrier_eV": 0.6, "hole_barrier_eV": 3.59, "interface_energy_J_per_m2": 1.32, "rough_electron_barriers_at_the_semiconductors_upper_and_lower_faces_from_the_field_in_its_middle_eV": [0.78, 0.42], "k_mesh": [4, 4, 1], "largest_force_eV_per_angstrom": 0.113, "relaxation_settled": true, "thickest_mixed_layer_angstrom": 0.0, "contact_atoms": 45, "contact_atoms_over_3.6_angstrom_from_the_semiconductors": 35, "structure_from_the_learned_potential": {"lattice_angstrom": [[4.557, 6.128, 0.0], [-7.596, 6.128, 0.0], [-0.676, 3.424, 41.074]], "species": ["Te", "Nb", "Nb", "Te", "Te", "Te", "Te", "Te", "Te", "Nb", "Nb", "O", "O", "Ga", "O", "O", "Ga", "O", "Ga", "Ga", "O", "O", "O", "Ga", "Ga", "Ga", "Ga", "O", "O", "O", "O", "O", "O", "O", "O", "Ga", "Ga", "Ga", "Ga", "O", "O", "O", "O", "Ga", "Ga", "Ga", "Ga", "O", "O", "O", "O", "O", "O", "O", "O", "Ga", "Ga", "Ga", "Ga", "O", "O", "O", "O", "Ga", "Ga", "Ga", "Ga", "O", "O", "O", "O", "O", "O", "O", "O", "Ga", "Ga", "Ga", "Ga", "O", "O", "O", "O", "Ga", "Ga", "Ga", "Ga", "O", "O", "O", "O", "O", "O", "O", "O", "Ga", "Ga", "Ga", "Ga", "O", "O", "O", "O", "Ga", "Ga", "Ga", "Ga", "O", "O", "O", "O", "O", "O", "O", "O", "Ga", "Ga", "Ga", "Ga", "O", "O", "O", "O", "Ga", "Ga", "Ga", "Ga", "O", "O", "O", "O", "O", "O", "O", "O", "Ga", "Ga", "Ga", "Ga", "O", "O", "O", "O", "Ga", "Ga", "Ga", "Ga", "O", "O", "O", "O", "O", "O", "O", "O", "Ga", "Ga", "Ga", "Ga", "O", "O", "O", "Ga", "O", "Ga", "Ga", "Ga", "O", "O", "O", "O", "Nb", "Te", "Te", "Te", "Te", "Te", "Te", "Nb", "Te", "Nb", "Te", "Te", "Nb", "Nb", "Te", "Te", "Nb", "Nb", "Te", "Te", "Te", "Te", "Te", "Te", "Te", "Te", "Nb", "Nb", "Te", "Te", "Nb", "Nb", "Te", "Te"], "cartesian_positions_angstrom": [[-4.094, 9.866, -15.246], [1.56, 5.518, -14.944], [-0.841, 2.12, -14.923], [-6.239, 6.714, -14.915], [-0.907, 7.047, -14.185], [-3.096, 3.757, -13.731], [2.402, 7.02, -12.811], [0.635, 3.753, -12.816], [-2.224, 9.97, -12.615], [-1.629, 5.522, -12.007], [-0.074, 8.254, -11.696], [-3.143, 5.925, -11.029], [-0.17, 6.295, -10.783], [-4.766, 4.681, -10.776], [3.038, 5.966, -10.721], [-5.883, 6.24, -10.585], [-1.649, 3.372, -10.326], [1.419, 8.307, -10.189], [1.393, 3.315, -10.258], [-2.989, 9.475, -10.221], [-1.551, 8.26, -10.123], [-4.588, 8.57, -10.014], [-0.115, 2.275, -9.938], [0.008, 0.348, -9.709], [1.625, 6.498, -9.534], [-4.689, 6.841, -9.227], [-1.461, 6.626, -9.22], [1.4, 4.639, -8.927], [-2.984, 10.764, -8.858], [-4.529, 4.836, -8.836], [-1.58, 4.714, -8.807], [-3.063, 6.874, -8.159], [3.025, 6.672, -8.131], [0.064, 6.728, -8.093], [-6.155, 6.804, -8.02], [-6.051, 4.85, -7.461], [-3.06, 4.788, -7.458], [-0.026, 4.809, -7.413], [3.056, 4.835, -7.429], [-3.016, 2.889, -7.207], [-1.49, 9.042, -7.215], [-4.579, 9.056, -7.183], [-0.044, 2.931, -7.116], [-1.523, 1.887, -6.823], [0.024, 8.091, -6.797], [-3.029, 8.16, -6.763], [1.481, 2.006, -6.738], [-3.024, 11.269, -6.285], [-4.543, 5.177, -6.28], [1.518, 5.15, -6.294], [-1.549, 5.226, -6.277], [0.001, 7.615, -5.044], [-1.521, 1.461, -5.046], [-3.04, 7.626, -5.04], [-6.076, 7.605, -5.014], [-3.038, 10.878, -4.484], [-4.557, 4.751, -4.484], [1.519, 4.751, -4.484], [-1.519, 4.751, -4.484], [0.0, 3.757, -4.196], [-4.557, 9.885, -4.196], [-3.038, 3.757, -4.196], [-1.519, 9.885, -4.196], [0.0, 1.848, -3.866], [-4.557, 7.976, -3.866], [1.519, 7.976, -3.866], [-1.519, 7.976, -3.866], [-3.038, 12.213, -3.178], [-4.557, 6.085, -3.178], [1.519, 6.085, -3.178], [-1.519, 6.085, -3.178], [0.0, 8.141, -2.462], [-1.519, 2.013, -2.462], [-3.038, 8.141, -2.462], [-6.076, 8.141, -2.462], [0.0, 6.251, -1.775], [3.038, 6.251, -1.775], [-3.038, 6.251, -1.775], [-6.076, 6.251, -1.775], [0.0, 4.341, -1.445], [3.038, 4.341, -1.445], [-3.038, 4.341, -1.445], [-1.519, 10.469, -1.445], [0.0, 9.476, -1.156], [-1.519, 3.348, -1.156], [-3.038, 9.476, -1.156], [1.519, 3.348, -1.156], [0.0, 0.476, -0.616], [-4.557, 6.604, -0.616], [1.519, 6.604, -0.616], [-1.519, 6.604, -0.616], [0.0, 9.008, 0.616], [-1.519, 2.88, 0.616], [-3.038, 9.008, 0.616], [1.519, 2.88, 0.616], [0.0, 0.008, 1.156], [-4.557, 6.136, 1.156], [1.519, 6.136, 1.156], [-1.519, 6.136, 1.156], [0.0, 5.143, 1.445], [3.038, 5.143, 1.445], [-3.038, 5.143, 1.445], [-6.076, 5.143, 1.445], [0.0, 3.233, 1.775], [-4.557, 9.361, 1.775], [-3.038, 3.233, 1.775], [-1.519, 9.361, 1.775], [0.0, 1.343, 2.462], [-4.557, 7.471, 2.462], [1.519, 7.471, 2.462], [-1.519, 7.471, 2.462], [0.0, 9.527, 3.178], [-1.519, 3.399, 3.178], [-3.038, 9.527, 3.178], [1.519, 3.399, 3.178], [0.0, 7.636, 3.866], [-1.519, 1.509, 3.866], [-3.038, 7.636, 3.866], [-6.076, 7.636, 3.866], [0.0, 5.727, 4.196], [3.038, 5.727, 4.196], [-3.038, 5.727, 4.196], [-6.076, 5.727, 4.196], [-4.557, 4.734, 4.484], [-1.519, 4.734, 4.484], [-3.038, 10.861, 4.484], [1.519, 4.734, 4.484], [0.001, 1.892, 5.018], [-4.552, 7.998, 5.041], [1.522, 8.01, 5.038], [-1.526, 8.002, 5.05], [-4.562, 4.273, 6.271], [-1.519, 4.31, 6.283], [-3.038, 10.408, 6.281], [1.522, 4.258, 6.264], [-0.01, 1.411, 6.762], [-4.542, 7.493, 6.782], [1.522, 7.56, 6.808], [-1.518, 7.549, 6.817], [-6.088, 6.554, 7.118], [0.005, 6.579, 7.135], [3.04, 6.568, 7.129], [-3.026, 6.547, 7.202], [3.036, 4.677, 7.402], [0.0, 4.686, 7.417], [-3.039, 4.621, 7.423], [-1.518, 10.746, 7.424], [-0.063, 2.74, 8.082], [-3.022, 2.757, 8.122], [-4.492, 8.832, 8.129], [-1.528, 8.841, 8.187], [1.547, 4.792, 8.77], [-4.581, 4.806, 8.806], [-3.064, 10.915, 8.86], [-1.462, 4.829, 8.893], [1.493, 2.879, 9.196], [-3.035, 9.027, 9.531], [-1.595, 2.936, 9.603], [0.083, 9.042, 9.61], [-6.039, 7.216, 9.786], [0.059, 7.132, 9.971], [3.062, 7.121, 9.997], [-7.542, 6.178, 10.108], [-3.064, 7.119, 10.131], [-4.592, 6.1, 10.135], [-1.483, 6.156, 10.196], [1.555, 6.014, 10.367], [0.128, 3.206, 10.678], [-3.033, 3.419, 10.699], [-1.542, 9.372, 10.743], [-4.648, 9.427, 10.824], [1.47, 3.743, 11.899], [-1.545, 10.989, 11.961], [-0.825, 5.432, 12.734], [2.006, 7.994, 12.96], [2.732, 5.44, 13.912], [1.018, 2.178, 14.089], [-3.732, 5.217, 15.035], [-1.487, 3.727, 14.869], [-1.666, 8.458, 14.902], [0.402, 6.754, 15.001], [0.155, 4.719, 16.823], [2.364, 7.813, 16.694], [0.015, 9.347, 16.969], [-2.06, 6.571, 16.977], [-2.178, 11.248, 17.114], [-4.398, 8.162, 17.252], [-2.543, 9.268, 18.997], [-4.944, 6.048, 18.976], [-0.471, 7.554, 19.083], [-2.783, 4.505, 18.9], [2.789, 4.778, 19.936], [0.423, 1.716, 19.836], [-1.454, 10.748, 21.151], [-3.803, 7.693, 21.055], [1.748, 7.934, 22.166], [-0.568, 4.918, 21.911], [3.922, 6.422, 22.013], [1.52, 3.203, 21.986], [-4.192, 10.393, 23.724], [-6.415, 7.357, 23.857], [-1.003, 3.159, 24.079], [1.001, 5.778, 24.008], [-3.348, 4.767, 24.223], [-1.07, 7.698, 24.474]]}, "structure_relaxed_in_r2scan": {"lattice_angstrom": [[4.557, 6.128, 0.0], [-7.596, 6.128, 0.0], [-0.738, 3.129, 41.197]], "species": ["Te", "Nb", "Nb", "Te", "Te", "Te", "Te", "Te", "Te", "Nb", "Nb", "O", "O", "Ga", "O", "O", "Ga", "O", "Ga", "Ga", "O", "O", "O", "Ga", "Ga", "Ga", "Ga", "O", "O", "O", "O", "O", "O", "O", "O", "Ga", "Ga", "Ga", "Ga", "O", "O", "O", "O", "Ga", "Ga", "Ga", "Ga", "O", "O", "O", "O", "O", "O", "O", "O", "Ga", "Ga", "Ga", "Ga", "O", "O", "O", "O", "Ga", "Ga", "Ga", "Ga", "O", "O", "O", "O", "O", "O", "O", "O", "Ga", "Ga", "Ga", "Ga", "O", "O", "O", "O", "Ga", "Ga", "Ga", "Ga", "O", "O", "O", "O", "O", "O", "O", "O", "Ga", "Ga", "Ga", "Ga", "O", "O", "O", "O", "Ga", "Ga", "Ga", "Ga", "O", "O", "O", "O", "O", "O", "O", "O", "Ga", "Ga", "Ga", "Ga", "O", "O", "O", "O", "Ga", "Ga", "Ga", "Ga", "O", "O", "O", "O", "O", "O", "O", "O", "Ga", "Ga", "Ga", "Ga", "O", "O", "O", "O", "Ga", "Ga", "Ga", "Ga", "O", "O", "O", "O", "O", "O", "O", "O", "Ga", "Ga", "Ga", "Ga", "O", "O", "O", "Ga", "O", "Ga", "Ga", "Ga", "O", "O", "O", "O", "Nb", "Te", "Te", "Te", "Te", "Te", "Te", "Nb", "Te", "Nb", "Te", "Te", "Nb", "Nb", "Te", "Te", "Nb", "Nb", "Te", "Te", "Te", "Te", "Te", "Te", "Te", "Te", "Nb", "Nb", "Te", "Te", "Nb", "Nb", "Te", "Te"], "cartesian_positions_angstrom": [[-3.996, 9.953, -15.296], [1.675, 5.597, -15.068], [-0.753, 2.15, -14.976], [-6.083, 6.811, -14.854], [-0.81, 7.006, -14.206], [-3.025, 3.761, -13.7], [2.45, 7.06, -12.89], [0.694, 3.84, -12.881], [-2.186, 9.953, -12.607], [-1.553, 5.507, -12.008], [-0.127, 8.229, -11.623], [-3.122, 5.89, -11.03], [-0.139, 6.289, -10.728], [-4.7, 4.698, -10.775], [3.067, 5.932, -10.677], [-5.861, 6.236, -10.579], [-1.632, 3.364, -10.363], [1.438, 8.298, -10.18], [1.409, 3.356, -10.318], [-2.996, 9.522, -10.22], [-1.558, 8.284, -10.094], [-4.578, 8.597, -9.989], [-0.078, 2.286, -9.957], [0.027, 0.37, -9.744], [1.645, 6.49, -9.554], [-4.676, 6.862, -9.234], [-1.464, 6.622, -9.221], [1.415, 4.637, -8.904], [-2.967, 10.785, -8.825], [-4.514, 4.842, -8.808], [-1.576, 4.723, -8.78], [-3.058, 6.882, -8.144], [3.015, 6.687, -8.116], [0.038, 6.733, -8.065], [-6.126, 6.816, -8.009], [-6.049, 4.875, -7.46], [-3.056, 4.798, -7.452], [-0.021, 4.821, -7.426], [3.059, 4.853, -7.444], [-3.019, 2.905, -7.16], [-1.485, 9.071, -7.162], [-4.572, 9.077, -7.143], [-0.047, 2.944, -7.084], [-1.524, 1.894, -6.827], [0.022, 8.095, -6.798], [-3.025, 8.173, -6.768], [1.484, 2.023, -6.746], [-3.025, 11.295, -6.267], [-4.542, 5.192, -6.262], [1.52, 5.153, -6.279], [-1.546, 5.227, -6.257], [0.001, 7.63, -5.028], [-1.521, 1.481, -5.033], [-3.039, 7.643, -5.03], [-6.074, 7.627, -5.006], [-3.038, 10.878, -4.484], [-4.557, 4.751, -4.484], [1.519, 4.751, -4.484], [-1.519, 4.751, -4.484], [0.0, 3.757, -4.196], [-4.557, 9.885, -4.196], [-3.038, 3.757, -4.196], [-1.519, 9.885, -4.196], [0.0, 1.848, -3.866], [-4.557, 7.976, -3.866], [1.519, 7.976, -3.866], [-1.519, 7.976, -3.866], [-3.038, 12.213, -3.178], [-4.557, 6.085, -3.178], [1.519, 6.085, -3.178], [-1.519, 6.085, -3.178], [0.0, 8.141, -2.462], [-1.519, 2.013, -2.462], [-3.038, 8.141, -2.462], [-6.076, 8.141, -2.462], [0.0, 6.251, -1.775], [3.038, 6.251, -1.775], [-3.038, 6.251, -1.775], [-6.076, 6.251, -1.775], [0.0, 4.341, -1.445], [3.038, 4.341, -1.445], [-3.038, 4.341, -1.445], [-1.519, 10.469, -1.445], [0.0, 9.476, -1.156], [-1.519, 3.348, -1.156], [-3.038, 9.476, -1.156], [1.519, 3.348, -1.156], [0.0, 0.476, -0.616], [-4.557, 6.604, -0.616], [1.519, 6.604, -0.616], [-1.519, 6.604, -0.616], [0.0, 9.008, 0.616], [-1.519, 2.88, 0.616], [-3.038, 9.008, 0.616], [1.519, 2.88, 0.616], [0.0, 0.008, 1.156], [-4.557, 6.136, 1.156], [1.519, 6.136, 1.156], [-1.519, 6.136, 1.156], [0.0, 5.143, 1.445], [3.038, 5.143, 1.445], [-3.038, 5.143, 1.445], [-6.076, 5.143, 1.445], [0.0, 3.233, 1.775], [-4.557, 9.361, 1.775], [-3.038, 3.233, 1.775], [-1.519, 9.361, 1.775], [0.0, 1.343, 2.462], [-4.557, 7.471, 2.462], [1.519, 7.471, 2.462], [-1.519, 7.471, 2.462], [0.0, 9.527, 3.178], [-1.519, 3.399, 3.178], [-3.038, 9.527, 3.178], [1.519, 3.399, 3.178], [0.0, 7.636, 3.866], [-1.519, 1.509, 3.866], [-3.038, 7.636, 3.866], [-6.076, 7.636, 3.866], [0.0, 5.727, 4.196], [3.038, 5.727, 4.196], [-3.038, 5.727, 4.196], [-6.076, 5.727, 4.196], [-4.557, 4.734, 4.484], [-1.519, 4.734, 4.484], [-3.038, 10.861, 4.484], [1.519, 4.734, 4.484], [0.0, 1.874, 5.003], [-4.554, 7.98, 5.025], [1.522, 7.99, 5.024], [-1.526, 7.983, 5.039], [-4.561, 4.261, 6.257], [-1.52, 4.303, 6.266], [-3.035, 10.396, 6.263], [1.522, 4.253, 6.242], [-0.008, 1.398, 6.763], [-4.548, 7.482, 6.784], [1.522, 7.55, 6.812], [-1.52, 7.538, 6.827], [-6.09, 6.526, 7.063], [0.005, 6.564, 7.098], [3.04, 6.549, 7.081], [-3.03, 6.532, 7.158], [3.035, 4.658, 7.404], [0.0, 4.67, 7.425], [-3.036, 4.608, 7.439], [-1.517, 10.727, 7.434], [-0.046, 2.738, 8.046], [-3.029, 2.745, 8.107], [-4.498, 8.827, 8.101], [-1.537, 8.83, 8.183], [1.546, 4.792, 8.742], [-4.583, 4.808, 8.782], [-3.069, 10.91, 8.834], [-1.474, 4.836, 8.86], [1.494, 2.87, 9.202], [-3.051, 9.017, 9.548], [-1.587, 2.944, 9.615], [0.071, 9.02, 9.619], [-6.048, 7.192, 9.73], [0.038, 7.116, 9.979], [3.059, 7.136, 9.951], [-7.556, 6.175, 10.1], [-3.06, 7.108, 10.106], [-4.597, 6.095, 10.134], [-1.489, 6.11, 10.25], [1.561, 6.023, 10.386], [0.126, 3.212, 10.627], [-3.045, 3.428, 10.663], [-1.551, 9.395, 10.74], [-4.673, 9.368, 10.758], [1.473, 3.721, 11.897], [-1.567, 11.026, 11.962], [-0.865, 5.298, 12.766], [2.007, 7.886, 13.037], [2.716, 5.312, 13.934], [1.076, 2.036, 13.995], [-3.716, 5.043, 15.147], [-1.465, 3.612, 14.94], [-1.698, 8.298, 14.796], [0.391, 6.605, 15.048], [0.176, 4.603, 16.909], [2.382, 7.68, 16.773], [-0.111, 9.013, 16.962], [-1.953, 6.544, 16.974], [-2.184, 11.027, 17.156], [-4.434, 8.007, 17.177], [-2.622, 8.986, 19.019], [-4.904, 5.935, 18.974], [-0.454, 7.392, 19.206], [-2.817, 4.35, 18.889], [2.768, 4.586, 19.949], [0.459, 1.506, 19.966], [-1.491, 10.577, 21.11], [-3.785, 7.483, 21.126], [1.806, 7.694, 22.259], [-0.548, 4.713, 21.938], [3.891, 6.106, 22.106], [1.593, 3.056, 22.061], [-4.132, 10.144, 23.883], [-6.407, 7.165, 23.915], [-0.883, 3.067, 24.196], [0.978, 5.467, 24.139], [-3.319, 4.543, 24.233], [-1.046, 7.444, 24.516]]}}], "notes_on_the_results": {"notes": ["the relaxation of cell 1 stopped before it had settled, so those values aren't a fully relaxed interface's", "at electron barriers under 0.31 eV the Fermi level is inside r²SCAN's own conduction band, whose electrons may hold the barrier up", "the search could add or remove atoms at the chemical potentials given, as if from a reservoir, and the interface energy includes what that gained; had the two crystals been their only source, with pure elements left over, the same cells would give 1.37 J/m², or less if those elements reacted in turn", "the valence edge is the highest level on the k-mesh, without spin–orbit coupling, so the gap and the hole barrier may be a little over this method's converged values"]}, "run_times": ["structure search with the learned potential PET-MAD, 4 runs (164 to 205 atoms): 590 to 868 s each on 16 vCPUs (AMD EPYC, Intel Xeon).", "r²SCAN relaxation, 4 runs (164 to 205 atoms): 1,048 to 1,429 s each on 16 vCPUs (Intel Xeon).", "r²SCAN single point (165 atoms): 1,658 s on 16 vCPUs (Intel Xeon).", "r²SCAN single point, 2 runs (205 atoms): 351 to 542 s each on 60 vCPUs (Intel Xeon).", "r²SCAN single point (164 atoms): 260 s on 16 vCPUs (Intel Xeon)."]}